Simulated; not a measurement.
{"formula": "CsSnSbI6", "space_group": "P312", "property": "electric field gradients and quadrupole couplings", "method": {"name": "r²SCAN+rVV10", "program": "dft", "known_error": "In our tests on 74 crystals, 83 quadrupole couplings of various elements lay typically 10% from the measured ones, and within 25% four times in five, though small ones can be far off."}, "notes": ["The gradients are for atoms at rest. Vzz is the tensor's principal value of largest size. A coupling is the size of eQVzz/h, for the isotope's tabulated quadrupole moment Q (Stone, IAEA, INDC(NDS)-0833, 2021).", "Spin–orbit coupling is left out, which can move the gradients at and beside Sn, Sb and I. In our tests it moved some heavy elements' by next to nothing, and Bi's in Bi₂Se₃ by over half.", "The remaining notes are on the crystal's structure and ground state.", "The gap of a halide in r²SCAN+rVV10 is typically 25 to 35% too narrow, by our tests.", "With spin–orbit coupling a gap in r²SCAN+rVV10 is usually too narrow, so it needn't be nearer the real one than the gap without."], "caution": "Some of these results are doubtful; see the notes after them.", "structure": {"cell": {"a": 8.015, "c": 7.981}, "sites": [["Cs", "1a", 0, 0, 0], ["Sn", "1d", "1/3", "2/3", 0.5], ["Sb", "1f", "2/3", "1/3", 0.5], ["I", "6l", 0.3876, 0.0128, 0.7299]], "relaxed_in": "r²SCAN+rVV10", "starting_structure": "a calculated one from the Alexandria database"}, "values": {"sites": {"Cs": {"Vzz_1e21_V_per_m2": -1.44, "asymmetry": 0.0, "isotope": "133Cs", "quadrupole_coupling_size_MHz": 0.12, "highest_NQR_line_MHz": 0.026}, "Sn": {"Vzz_1e21_V_per_m2": -0.54, "asymmetry": 0.0}, "Sb": {"Vzz_1e21_V_per_m2": -0.38, "asymmetry": 0.0, "isotope": "121Sb", "quadrupole_coupling_size_MHz": 4.93, "highest_NQR_line_MHz": 1.48}, "I": {"Vzz_1e21_V_per_m2": 30.4, "asymmetry": 0.98, "isotope": "127I", "quadrupole_coupling_size_MHz": 507, "highest_NQR_line_MHz": 134}}}, "ground_state": {"method": "r²SCAN+rVV10", "program": "dft", "energy_above_hull_meV_per_atom": 70, "magnetic_order": "none"}, "notes_on_the_results": {"notes": ["By Löwdin's projections, I's p orbital along the axis of Vzz holds 1.61 electrons, and the two across it 1.83 each on average. These counts move charge from anions to cations, so they compare only between sites with like neighbours, and to about 0.03 electron. In our tests such counts followed large changes of a gradient, but not always those of about 10%.", "Where the asymmetry is near 1, Vzz's sign and axis say little."]}, "run_times": {"this_property": ["r²SCAN+rVV10 single point with electric field gradients (9 atoms, 5×5×5 k-mesh): 49 s on 4 vCPUs (Intel Xeon).", "r²SCAN+rVV10 single point (9 atoms, 5×5×5 k-mesh): 70 s on 4 vCPUs (Intel Xeon).", "Together these used 7.9 vCPU-minutes."]}}